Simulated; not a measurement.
{"formula": "ScAsTe", "space_group": "Pnma", "property": "orbital make-up of the electronic states", "method": {"name": "r²SCAN, with Löwdin's projections of the states", "program": "our DFT code", "known_error": "In our tests on 61 crystals, our DFT code and VASP agreed within 0.05 eV on a centre and 1 point on a share nine times in ten, but another choice of orbitals often changes a share by 10 to 60% of itself, and typically moves a centre by 0.1 eV, or by 0.3 for an early metal's d and 0.7 for a metal's p."}, "notes": ["Our DFT code projects the states on free atoms' orbitals, made orthogonal by Löwdin's method, and our own script averages over energy, so counts and shares are approximate.", "A shell's centre is the mean energy of the middle 80% of its filled states, over all its element's atoms, and its marks are the means around their 10% and 90% points. Its count includes its share of the bonds, so a formally empty shell has one too.", "Energies are from the valence-band top, and states are counted down to −17 eV. A shell may have gaps between its marks, so its centre is a mean and needn't be a level. Weight in a distant band can pull a mark far out, and the centre too.", "The shares of the highest filled and the lowest empty state are means over any states that are degenerate with them. Those within 0.3 eV can differ, since a flatter band nearby can outweigh that state.", "The rest of the states lies in shells that aren't named, such as most elements' outer s, or in no orbital, as between the atoms. Most metals' empty p shells aren't projected on, so their neighbours' counts and shares take in part of that weight.", "The d shell of Sc is wide enough to take in part of the neighbours' states, so its weight in the filled states can be too high.", "These states are calculated without spin–orbit coupling, which would split Te 5p, and could mix or swap the make-up of the band edges.", "The remaining notes are on the crystal's structure and ground state.", "The ground state's two gaps alone don't show whether spin–orbit coupling has inverted the bands."], "caution": "The crystal's structure or ground state is in some doubt; see the notes after the results.", "structure": {"cell": {"a": 7.244, "b": 3.924, "c": 9.496}, "sites": [["Sc", "4c", 0.2366, 0.25, 0.1586], ["As", "4c", 0.1012, 0.25, 0.4589], ["Te", "4c", 0.0787, 0.25, 0.8505]], "relaxed_in": "r²SCAN", "starting_structure": "a calculated one from the Alexandria database"}, "values": {"filled_shells": {"Sc 3d": {"electrons_per_atom": 1.8, "centre_eV": -2.56, "lower_mark_eV": -8.0, "upper_mark_eV": -1.0}, "As 4s": {"electrons_per_atom": 1.7, "centre_eV": -11.0, "lower_mark_eV": -13.6, "upper_mark_eV": -5.2}, "As 4p": {"electrons_per_atom": 3.5, "centre_eV": -3.55, "lower_mark_eV": -7.8, "upper_mark_eV": -1.3}, "Te 5s": {"electrons_per_atom": 1.8, "centre_eV": -11.58, "lower_mark_eV": -12.5, "upper_mark_eV": -9.0}, "Te 5p": {"electrons_per_atom": 4.5, "centre_eV": -3.15, "lower_mark_eV": -5.4, "upper_mark_eV": -1.2}}, "shares_within_0.3_eV_of_the_valence_band_top_percent": {"As 4p": 34, "Te 5p": 34, "Sc 3d": 19, "As 4s": 6, "Te 5s": 2, "the rest": 5}, "shares_within_0.3_eV_of_the_conduction_band_bottom_percent": {"Sc 3d": 56, "As 4p": 22, "Te 5p": 9, "As 4s": 3, "Te 5s": 2, "the rest": 8}, "shares_of_the_highest_filled_state_percent": {"Te 5p": 39, "As 4p": 32, "Sc 3d": 16, "As 4s": 6, "Te 5s": 2, "the rest": 5}, "shares_of_the_lowest_empty_state_percent": {"Sc 3d": 43, "As 4p": 33, "As 4s": 8, "Te 5p": 6, "Te 5s": 1, "the rest": 9}}, "ground_state": {"method": "r²SCAN", "program": "our DFT code", "energy_above_hull_meV_per_atom": 53, "magnetic_order": "none"}, "notes_on_the_results": {"notes": ["The remaining notes are on the crystal's structure and ground state.", "In r²SCAN, a gap as narrow as this crystal's is often half the real one, or less."]}, "run_times": {"this_property": ["Our DFT code, r²SCAN single point with density of states (12 atoms, 96 k-points, 672-point k-mesh for the density of states): 20 s on 16 vCPUs (AMD EPYC)."]}}